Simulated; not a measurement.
{"formula": "Ca2PdCu3P4", "space_group": "P-4m2", "property": "plasma frequency and Fermi velocity", "method": {"name": "r²SCAN", "program": "The DFT code and BoltzTraP2 26.3.1", "known_error": "In our tests on 28 metals, its plasma frequencies missed the measured ones by 13% in the median and were mostly too high, most of all in the magnets Fe and FeSn, at 1.7 and 2.6 times the measured."}, "notes": ["BoltzTraP2 interpolated the bands from 5520 irreducible k-points. The sums over the Fermi surface are at 300 K, without spin–orbit coupling. The plasma frequency is Drude's, unscreened. All electrons are taken to have one mean free path λ, which isn't calculated. Correlations that make electrons heavier are left out."], "structure": {"cell": {"a": 4.095, "c": 9.601}, "sites": [["Ca", "2g", 0, 0.5, 0.2542], ["Pd", "1a", 0, 0, 0], ["Cu", "1b", 0.5, 0.5, 0], ["Cu", "2g", 0, 0.5, 0.6235], ["P", "1c", 0.5, 0.5, 0.5], ["P", "1d", 0, 0, 0.5], ["P", "2g", 0, 0.5, 0.862]], "relaxed_in": "r²SCAN", "starting_structure": "a calculated one from the Alexandria database"}, "values": {"plasma_frequency_eV": 4.16, "rms_fermi_velocity_1e5_m_per_s": 5.32, "resistivity_times_mean_free_path_1e-16_ohm_m2": 16.9, "lowest_plasma_frequency_eV": 3.32, "highest_plasma_frequency_eV": 4.53, "resistivity_times_mean_free_path_along_best_axis_1e-16_ohm_m2": 14.7, "resistivity_times_mean_free_path_along_worst_axis_1e-16_ohm_m2": 24.1}, "ground_state": {"method": "r²SCAN", "program": "dft", "energy_above_hull_meV_per_atom": 95, "magnetic_order": "none"}, "notes_on_the_results": {"notes": ["The plasma frequency is 4.53 eV in the ab plane and 3.32 along c, with a root mean square of 4.16. On their own k-mesh, these sums have 0.38 states per eV and atom at the Fermi level.", "The resistivity times λ is 14.7 × 10⁻¹⁶ Ω m² in the ab plane and 24.1 along c, with a harmonic mean of 16.9."]}, "run_times": {"this_property": ["r²SCAN single point with band energies (10 atoms, 294 k-points, bands at 56 k-points): 23 s on 4 vCPUs (AMD EPYC).", "r²SCAN single point with band energies, 15 runs (10 atoms, 294 k-points): from 12 s (bands at 135 k-points) to 35 s (bands at 1,104 k-points) on 16 vCPUs (AMD EPYC), summing to 6.2 min.", "BoltzTraP2, band interpolation and Boltzmann transport, 5 runs (10 atoms, 6 bands): from 6 s (56 irreducible k-points) to 35 s (2,023 irreducible k-points) on 4 vCPUs (AMD EPYC), summing to 66 s.", "BoltzTraP2, band interpolation and Boltzmann transport (10 atoms, 6 bands, 5,520 irreducible k-points): 3.0 min on 32 vCPUs (AMD EPYC).", "Together these used 3.4 vCPU-hours."]}}